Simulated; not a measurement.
{"material": "amorphous Sb₄₀Se₃₄Te₂₆", "family": "infrared chalcogenide glasses", "design": {"base": "Se", "second": "Te", "second_percent": 26, "third": "Sb", "third_percent": 40, "fourth": null, "fourth_percent": 0}, "nominal_atomic_percent": {"Sb": 40.0, "Se": 34.0, "Te": 26.0}, "method": "A learned potential (a NEP) cooled 6 melts of about 100 atoms (starting temperature 1200 K) at 0.7 to 2.1 K/ps, under 0.3 GPa, and another, PET-MAD, annealed them. r²SCAN+rVV10 then relaxed each glass's atoms and volume at 0 K. The melts were cooled under a load, which was chosen to bring six trial glasses near their measured densities. So fast a quench leaves more disorder than a real glass has, and the composition may really crystallise or unmix. VASP then calculated the cells in r²SCAN+rVV10 at one k-point, without spin. A cell counts as relaxed if no force is over 0.15 eV/Å. A learned potential proposes how the ions follow a strain or a field, and directions in which it slides are pinned. That can leave one cell's modulus a fifth too high. The moduli are Voigt's averages, an upper bound. Neighbours are counted within 0.4 Å of the sum of their covalent radii but not across four-membered rings, and their means are over the atoms. The mean bond length averages each kind of bond's median. The formation energy is from the elements' crystals and molecules, whose runs had their own cutoff and k-meshes, with no correction. The electrons' responses are plain r²SCAN's. The spectrum is of independent electrons on a finer mesh, with the empty bands raised by HSE06's shift. Tauc's line is fitted where α is 100,000 to 400,000 per cm. The index is at 1550 nm, from that spectrum alone. The index leaves out the defects' absorption, below the Tauc gap or under 0.25 eV in r²SCAN. A nearly gapless cell's index can be a fifth from the others'.", "check_against_measurements": {"summary": "Against measurements on chalcogenide films and glasses, this method's mean error, and its root-mean-square error in a change, were: density 3% low and 4% (32 cases, and 1 with no value); Young's modulus 14% low and 20% (32 cases); index 7% high and 11% (18 cases); dielectric constant κ 4% high and 24% (8 cases, and 2 with no value); Tauc gap 22% low and 29% (27 cases). Over amorphous materials of all sorts, they were 1% high and 2% for 50 bond lengths, and 1% high and 13% for 53 coordination numbers. Between like materials the Tauc gap did no better than predicting no change. There were too few cases to judge dielectric constant κ. No formation energy or thermal conductivity was compared.", "properties": {"density": {"bar": "met", "least_change_taken_as_resolved": "10%"}, "Young's modulus": {"bar": "missed, with an error in a change of 20%, against a bar of 13% and 44% for predicting no change", "least_change_taken_as_resolved": "22%"}, "refractive index": {"bar": "missed, with an error in a change of 11%, against a bar of 3.5% and 22% for predicting no change", "least_change_taken_as_resolved": "13%"}, "mean bond length": {"bar": "missed, with an error in a change of 2.7% among films, against a bar of 2% and 22% for predicting no change", "least_change_taken_as_resolved": "4%"}, "mean coordination number": {"bar": "missed, with an error in a change of 13% (15% among films), against a bar of 10% and 69% for predicting no change", "least_change_taken_as_resolved": "17%"}}, "failed": {"Tauc gap, between like materials": "an error in a change of 29%, against a bar of 9% and 24% for predicting no change"}}, "remarks": ["Tauc's line is fitted to the cells' mean r²SCAN spectrum of independent electrons, raised by that much, where α is 100,000 to 400,000 cm⁻¹."], "caution": "Some of these results are doubtful; see the notes after them.", "density_g_per_cm3": {"mean": 5.494, "standard_error": 0.019, "cells": 5}, "youngs_modulus_gpa": {"mean": 18.919, "standard_error": 1.316, "cells": 5}, "refractive_index": {"mean": 3.99, "standard_error": 0.071, "cells": 3}, "tauc_gap_ev": {"mean": 0.986, "standard_error": 0.05, "cells": 3}, "mean_coordination": {"mean": 2.612, "standard_error": 0.03, "cells": 5}, "mean_bond_length_angstrom": {"mean": 2.756, "standard_error": 0.008, "cells": 5}, "formation_energy_ev_per_atom": {"mean": -0.11, "standard_error": 0.002, "cells": 5}, "reuss_lower_bound_on_youngs_modulus_gpa": 16.421, "neighbours": {"Sb": {"Sb": {"number": 0.07, "median_distance_angstrom": 2.96}, "Se": {"number": 1.825, "median_distance_angstrom": 2.655}, "Te": {"number": 1.37, "median_distance_angstrom": 2.887}}, "Se": {"Sb": {"number": 2.147, "median_distance_angstrom": 2.655}}, "Te": {"Sb": {"number": 2.108, "median_distance_angstrom": 2.887}, "Te": {"number": 0.077, "median_distance_angstrom": 2.802}}}, "spectrum": {"note": "Near and below the gap it includes the defect states that so fast a quench leaves.", "photon_energy_ev": [0.5, 1.0, 1.5, 2.0, 2.5, 3.0, 3.5, 4.0], "epsilon_2": [0.01, 1.016, 6.209, 13.393, 17.947, 18.104, 16.086, 13.743]}, "notes_on_the_results": {"remarks": ["1 of the 6 melts showed Bragg peaks at first, and ended amorphous only when cooled again, faster.", "1 of the 6 melts ended with crystallites or stacked layers, and is left out.", "Cell 1 gave no response to a field. The electrons didn't reach self-consistency.", "Cell 2 gave no response to a field. The electrons didn't reach self-consistency.", "HSE06's highest filled and lowest empty levels at Γ, which may be a defect's, lie 0.77, 0.99, 1.17 eV apart in the cells. It puts the six levels on each side of the gap 0.31 eV further apart, on average, than r²SCAN does.", "The cells' own indices are 3.846, 4.056, 4.065, and those cells' mean density is 5.482 g/cm³."]}, "run_times": ["melt and quench on a learned NEP in LAMMPS, and an anneal on PET-MAD-S 1.6, 6 runs (100 atoms): 726 to 992 s each on 4 vCPUs (AMD EPYC, Intel Xeon).", "r²SCAN+rVV10 relaxation in VASP, 5 runs (100 atoms): 873 to 3,159 s each on 16 vCPUs (AMD EPYC, Intel Xeon).", "r²SCAN response to a field in VASP, with no result, 2 runs: 4,052 to 7,042 s each on 16 vCPUs (AMD EPYC, Intel Xeon).", "r²SCAN+rVV10 elastic constants in VASP, 5 runs (100 atoms): 986 to 1,616 s each on 16 vCPUs (AMD EPYC, Intel Xeon).", "HSE06 levels in VASP, 3 runs (100 atoms): 212 to 294 s each on 16 vCPUs (AMD EPYC, Intel Xeon).", "r²SCAN optical spectrum in VASP, 3 runs (100 atoms): 437 to 560 s each on 16 vCPUs (Intel Xeon).", "r²SCAN response to a field in VASP (100 atoms): 3,354 s on 16 vCPUs (Intel Xeon).", "r²SCAN+rVV10 force constants in VASP (100 atoms): 569 s on 16 vCPUs (Intel Xeon)."]}